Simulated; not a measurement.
{"formula": "Sr2Sc2O5", "space_group": "P4/mmm", "property": "Seebeck coefficient against doping and temperature", "of": {"carriers": "holes"}, "method": {"name": "Boltzmann equation at a constant relaxation time, on r²SCAN's bands with spin–orbit coupling", "program": "The DFT code and BoltzTraP2 26.3.1", "known_error": "In our only tests with gaps over 1 eV in r²SCAN, on three oxides and TiCoSb, whose gaps reach 2.2 eV, it fell short of all 14 measured coefficients, typically by a third."}, "notes": ["BoltzTraP2 interpolated the bands from 76 k-points that symmetry leaves distinct, and misses further points near the edges by about 1 meV.", "Each mass is that of one parabolic band with as many holes and the same conductivity or Seebeck coefficient.", "While one sign of carrier conducts, the coefficient depends on how the relaxation time changes with energy, and not on its length. The second set of values has scattering in proportion to the density of states, which in doped crystals missed measurements by more, nearly always falling short, and sometimes had the wrong sign.", "Doping only moves the Fermi level in the static crystal's bands, which is crude at 10²¹ per cm³. Phonon drag and polarons are left out, and whether the crystal can be so doped or so heated isn't calculated.", "The remaining notes are on the crystal's structure and ground state.", "The gap in r²SCAN is typically 20 to 30% too narrow, by our tests."], "caution": "Some of these results are doubtful; see the notes after them.", "structure": {"cell": {"a": 4.071, "c": 7.832}, "sites": [["Sr", "1a", 0, 0, 0], ["Sr", "1b", 0, 0, 0.5], ["Sc", "2h", 0.5, 0.5, 0.2496], ["O", "1c", 0.5, 0.5, 0], ["O", "4i", 0, 0.5, 0.2913]], "relaxed_in": "r²SCAN", "starting_structure": "a calculated one from the Alexandria database"}, "values": {"net_doping_per_cm3": [1e+18, 1e+19, 1e+20, 1e+21], "seebeck_coefficient_microvolt_per_K": {"300 K": [582, 384, 188, 53], "600 K": [657, 459, 263, 104], "900 K": [715, 517, 321, 150]}, "seebeck_coefficient_with_scattering_by_density_of_states_microvolt_per_K": {"300 K": [565, 368, 177, -10], "600 K": [623, 425, 226, 38], "900 K": [660, 461, 263, 78]}, "seebeck_coefficient_by_axis_microvolt_per_K": {"a": {"300 K": [583, 385, 189, 53], "600 K": [657, 459, 263, 104], "900 K": [715, 517, 321, 150]}, "c": {"300 K": [468, 268, 60, 114], "600 K": [574, 377, 198, 176], "900 K": [747, 556, 381, 298]}}, "conductivity_over_relaxation_time_1e18_per_ohm_m_s": {"300 K": [0.021, 0.21, 2.1, 18], "600 K": [0.02, 0.2, 1.9, 17], "900 K": [0.018, 0.18, 1.8, 16]}, "conductivity_over_relaxation_time_by_axis_1e18_per_ohm_m_s": {"a": {"300 K": [0.032, 0.32, 3.1, 27], "600 K": [0.03, 0.3, 2.9, 25], "900 K": [0.027, 0.27, 2.7, 24]}, "c": {"300 K": [0.00017, 0.0016, 0.0091, 0.036], "600 K": [6.5e-05, 0.00064, 0.0051, 0.035], "900 K": [5.1e-05, 0.00051, 0.0048, 0.049]}}, "fermi_level_below_the_valence_band_top_eV": {"300 K": [-0.12, -0.06, 0.01, 0.18], "600 K": [-0.28, -0.16, -0.03, 0.16], "900 K": [-0.47, -0.29, -0.1, 0.13]}, "conductivity_mass_in_electron_masses": {"300 K": [1.3, 1.3, 1.4, 1.6], "600 K": [1.4, 1.4, 1.4, 1.7], "900 K": [1.6, 1.6, 1.6, 1.8]}, "seebeck_mass_in_electron_masses": {"300 K": [2.0, 2.0, 1.9, 1.8], "600 K": [1.8, 1.8, 1.8, 1.9], "900 K": [1.9, 1.9, 1.9, 2.0]}, "highest_power_factor_over_relaxation_time_1e10_W_per_m_K2_s": {"300 K": 7.5, "600 K": 18, "900 K": 36}, "doping_at_that_power_factor_per_cm3": {"300 K": 1e+20, "600 K": 1e+21, "900 K": 1e+21}, "seebeck_coefficient_at_that_power_factor_microvolt_per_K": {"300 K": 166, "600 K": 106, "900 K": 150}, "gap_of_these_bands_eV": 2.48}, "ground_state": {"method": "r²SCAN", "program": "dft", "energy_above_hull_meV_per_atom": 89, "magnetic_order": "none"}, "notes_on_the_results": {"notes": ["The bands have a gap of 2.48 eV, against a gap of 2.48 eV without spin–orbit coupling.", "Within 0.3 eV of their top, the valence bands have maxima at M (one valley) and at A (one valley, 0.18 eV lower). Valleys with a barrier of under 15 meV between them count as one.", "The values without an axis are for grains of all orientations side by side. It can conduct under 5% as well along c as it does at best, so the coefficient there is of little use.", "The highest power factor is sought among the dopings of 10¹⁷ to 10²¹ per cm³ that give the coefficient the carriers' own sign, and leave the Fermi level within 0.5 eV of the gap. At 900 K it is still rising at one of those limits."]}, "run_times": {"this_property": ["r²SCAN+SOC single point with band energies, 2 runs (9 atoms, 64 k-points): 9 s (bands at 40 k-points) and 11 s (bands at 52 k-points) on 16 vCPUs (Intel Xeon).", "r²SCAN+SOC single point with band energies (9 atoms, 64 k-points, bands at 8 k-points): 20 s on 4 vCPUs (Intel Xeon).", "BoltzTraP2, band interpolation and Boltzmann transport (9 atoms, 6 bands, 76 irreducible k-points): 4 s on 4 vCPUs (AMD EPYC).", "BoltzTraP2, band interpolation and search for valleys (9 atoms, 6 bands, 76 irreducible k-points): 3 s on 4 vCPUs (AMD EPYC).", "Together these used 7.1 vCPU-minutes."]}}